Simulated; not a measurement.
{"formula": "Nd3CuSnS7", "space_group": "P6_3", "property": "second-order optical susceptibility", "method": {"name": "r²SCAN perturbation theory to third order, for the electrons at low frequency with the ions held", "program": "Our DFT code, with our own scripts for the figures over directions", "known_error": "In our tests on 17 crystals with gaps over 1.5 eV in r²SCAN, a main entry was typically 15% from the one measured with infrared light and at worst 3 times it, in NaNO₂, and small entries were far rougher."}, "notes": ["The response has local fields but no excitons, and keeps r²SCAN's own gap, which is about 2.1 eV on its k-mesh, though a mesh can miss the band edges.", "d is half of χ⁽²⁾, in Voigt's notation with x along a and z along c. Symmetry, and Kleinman's at low frequency, gives the entries that aren't listed, and all change sign in the inverted crystal.", "A powder's d is Kurtz and Perry's root mean square over orientations, which ignores phase matching. The largest d is a size, without its sign.", "Copper's filled 3d levels lie too high in r²SCAN, which often makes the gap far too narrow, so the electrons' response may be several times too large.", "Where a cation has a lone pair, as Pb, Bi and Sn can, r²SCAN can greatly overstate the polar distortion, as it did in PbTiO₃ and Sn₂P₂S₆.", "The tests that give the known error had no compound of Nd.", "The values leave out spin–orbit coupling.", "The remaining notes are on the crystal's structure and ground state.", "Nd is calculated as trivalent, with its 4f electrons held in the core, so their moment and levels are left out. Its PAW file is pslibrary's, regenerated with an added f projector that was set by agreement with VASP.", "r²SCAN puts Cu's and Ag's filled d levels too high, so such a compound's gap is typically 0.6 to 1.1 eV too narrow, and can close.", "The ground state's values with spin–orbit coupling are our DFT code's without it, plus the changes that VASP finds in r²SCAN, since our DFT code can't add it with our PAW files that hold 4f electrons in the core."], "values": {"powder_d_pm_per_V": 3.11, "largest_d_with_pump_and_harmonic_polarised_alike_pm_per_V": 4.54, "light_polarised_for_that_d": "along c", "d_pm_per_V": {"d33": -4.54, "d31": -1.97}, "refractive_indices_for_light_polarised": {"across c": 2.669, "along c": 2.614}, "miller_ratio_pm_per_V": 0.014}, "structure": {"cell": {"a": 10.079, "c": 6.232}, "sites": [["Nd", "6c", 0.144, 0.3589, 0], ["Cu", "2a", 0, 0, 0.0827], ["Sn", "2b", "1/3", "2/3", 0.4294], ["S", "2b", "1/3", "2/3", 0.8096], ["S", "6c", 0.0875, 0.568, 0.26], ["S", "6c", 0.1054, 0.2545, 0.5607]], "relaxed_in": "r²SCAN", "starting_structure": "a calculated one from the Materials Project"}, "ground_state": {"method": "r²SCAN", "program": "our DFT code", "energy_above_hull_meV_per_atom": 0, "magnetic_order_without_4f_moments": "none"}, "notes_on_the_results": {"notes": ["Miller's ratio is the powder's d over the cube of the mean linear susceptibility. The run bounds its own numerical error at 0.05 pm/V in an entry of d."]}, "run_times": {"this_property": ["Our DFT code, r²SCAN DFPT Raman tensors and χ⁽²⁾ with their ground state (24 atoms, 36 k-points, 288-point k-mesh for the field's response in a reduced basis): 96 min on 32 vCPUs (Intel Xeon)."]}}